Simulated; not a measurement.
{"formula": "LaZnPO", "space_group": "P4/nmm", "property": "point defect", "of": {"defect": "Mg on La's site"}, "method": {"name": "HSE06 supercell at one k-point, with the atoms held where r²SCAN left them after a search in PBEsol, and corrected for its size", "program": "VASP 6.6.1, with our DFT code for the band gap and the permittivities, and pydefect 0.10.1 for the correction"}, "notes": ["Charges from +1 to −1 were calculated, in a supercell of 64 atoms whose images lie 11.4 Å apart. There, at one mean-value k-point, away from Γ, VASP relaxed eight defect structures with PBEsol, and then, with r²SCAN, the best at each charge that the defect held. A relaxation stops, often at its first step in the second functional, once it is predicted to gain under 4 meV more in the first or 8 meV in the second, and that gain is counted. One that runs out of steps may have up to 50 meV left. The size correction (after Kumagai and Oba) uses a static permittivity of 19 to 26 by axis.", "Only the nearest neighbours are listed, so longer bonds may be left out.", "A shallow level's depth isn't the hybrid's own, since the model takes its mass and permittivity from the study in r²SCAN."], "caution": "Some of these results are doubtful; see the notes after them.", "values": {"host_band_gap_eV": 1.43, "stable_charges": [0, -1], "transition_levels": [{"charges": "0/-1", "above_valence_band_eV": 0.02, "below_conduction_band_eV": 1.42, "kind": "shallow acceptor"}]}, "structure": {"origin_choice": 2, "cell": {"a": 4.028, "c": 8.94}, "sites": [["La", "2c", 0.25, 0.25, 0.3608], ["Zn", "2a", 0.75, 0.25, 0], ["P", "2c", 0.25, 0.25, 0.8388], ["O", "2b", 0.75, 0.25, 0.5]], "relaxed_in": "r²SCAN", "starting_structure": "a calculated one from the Materials Project"}, "ground_state": {"method": "r²SCAN", "program": "our DFT code", "energy_above_hull_meV_per_atom": 0, "magnetic_order": "none"}, "notes_on_the_results": {"notes": ["VASP then ran HSE06 on two of the defect's structures and on the perfect cell, with the atoms held. Those are the states that were stable in r²SCAN or might become so, and the hybrid hasn't tested any other charge. The valence-band top is the perfect cell's highest level, moved by r²SCAN's step from its k-point to the true top, and the gap of 1.4 eV is HSE06's by our DFT code.", "As the Fermi level rises through the gap, the defect's charge goes from 0 to −1. (0/−1) is shallow: no deeper state of its hole was found, and a hydrogen-like model with a calculated band mass of 0.72 free-electron masses binds it by roughly 0.017 eV. No positive state was found to be stable in the gap.", "Counting from the valence-band top, the study from r²SCAN's energies, in the same gap, has (0/−1) shallow, about 0.017 eV from the valence-band top by a hydrogen-like model.", "At a charge of −1, it has 4 O at 2.02 Å, where La had 4 O at 2.37 Å, and lies 0.9 Å off the site.", "In HSE06 some of the charge is in a band at a charge of 0, so that state is left out.", "Much of the conduction-band bottom lies on La, whose 4f levels r²SCAN misplaces, so the defect's levels are less sure than usual.", "These further numbers aren't settled. A state at a charge of 0 isn't counted, since some of the charge is in a band. If it is counted, then by HSE06's own states, at 0 and −1, (0/−1) lies 0.13 eV above the valence-band top. The energy of so spread a hole depends on the cell. At its one k-point, the perfect crystal's highest filled level lies 0.10 eV below the valence-band top, and the hole gains up to 0.11 eV by exchange with itself.", "The remaining notes are on the crystal's structure and ground state.", "At its size, the gap in r²SCAN is typically 20 to 40% too narrow, by our tests, and can be under half the real one."], "on_the_method": {"known_error": "Only two deep acceptors' levels were checked, which were 0.06 and 0.13 eV deeper than measured."}}, "run_times": {"this_property": ["Our DFT code, r²SCAN single point (8 atoms, 64 k-points): 7 s on 4 vCPUs (AMD EPYC).", "Our DFT code, HSE06 single point with band energies (8 atoms, 147 k-points, bands at 2 k-points): 52 s on 16 vCPUs (AMD EPYC).", "Our DFT code, r²SCAN single point with band energies (8 atoms, 128 k-points, bands at 4 k-points): 7 s on 4 vCPUs (AMD EPYC).", "Our DFT code, r²SCAN DFPT Γ-point phonons, permittivity and Born charges with their ground state (8 atoms, 144 k-points, 486-point k-mesh for the density and further k-points of its own for the field's response): 33 s on 16 vCPUs (AMD EPYC).", "pydefect, finite-size charge corrections, 8 runs: 2 to 3 s each on 4 vCPUs, summing to 20 s.", "Its runs, timed or not, include those on the perfect crystal, and the semilocal search for the defect's structures."]}}